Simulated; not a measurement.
{"material": "monolayer GeS on Cu₃Au(111)", "family": "contacts to monolayer semiconductors", "design": {"channel": "GeS", "contact": "Cu3Au", "face": null}, "system": "monolayer GeS on Cu₃Au(111)", "channel": "GeS", "contact": "Cu₃Au", "contact_structure": "L1₂", "contact_face": "(111)", "method": "One unstrained sheet on a slab of the contact, relaxed in r²SCAN+rVV10 by our DFT code, with 0.1 eV of Gaussian smearing, from a structure that the learned potential PET-MAD had chosen and relaxed. The free sheet's HSE06 band edges, with spin–orbit shifts from r²SCAN in VASP, are placed by the electrostatic potential at the sheet's innermost atoms. The values are the cells' weighted mean.", "check_against_measurements": {"summary": "Against published spectra of 18 monolayers on clean conductors (such as those of Bruix et al.), hole barriers were 0.20 eV off (root mean square, and 0.64 at worst), and the change from one channel to another 0.13 eV off, while three monolayer transistors' electron barriers (Xing et al. and Liu et al.) were 0.16 to 0.63 eV under the calculated ones. The change from one contact to another is much less sure: in those spectra it was 0.23 eV off, no better than predicting no change (0.20), and in devices, mostly of thicker flakes that were calculated as one sheet, it was 0.34 eV off against 0.42, a gain that rests on one laboratory's series, with only 5 of 14 large calculated changes measured at half their size or more. One more measured contact gave no result, as its relaxation didn't settle. A later comparison, with one spectrum each of MoSSe, WSSe, PtTe₂, phosphorene, arsenene and PbI₂ (such as that of Sakano et al.), was worse: their hole barriers were 0.38 eV off (0.73 for phosphorene), and a change of channel 0.41 eV, against 0.73 for predicting none. Beyond those, only the dichalcogenides of Mo and W, PtSe₂, InSe and GaSe were compared. The other properties, the metallic compounds and most of the other contacts weren't.", "properties": {"electron barrier": {"bar": "missed, with an error of 0.23 eV in a change of contact in spectra, against 0.20 for predicting no change, though it met the bar in devices and, over all the spectra, for a change of channel", "least_change_taken_as_resolved": "0.45 eV"}, "hole barrier": {"bar": "missed, with an error of 0.23 eV in a change of contact in spectra, against 0.20 for predicting no change, though it met the bar in devices and, over all the spectra, for a change of channel", "least_change_taken_as_resolved": "0.45 eV"}}, "failed": {"a barrier's change between two contacts, against spectra": "an error in a change of 0.23 eV, against a bar of 0.40 and 0.20 for predicting no change, though it beat that against devices"}}, "limits": "This is an ideal, clean and static contact to an undoped sheet, unlike a metal that is evaporated straight onto one. The free sheet's edges are moved rigidly, which leaves out the contact's screening of the gap and the mixing of their states. Barriers read from transistors can be far lower. Only pure Fe, Co and Ni have spin, and no charge density wave is looked for, though a contact's free top layer can relax into one. The sheet can shift one thin slab's work function by up to about 0.3 eV.", "caution": "Some of these results are doubtful; see the notes after them.", "definitions": "The electron barrier is the sheet's conduction edge less the Fermi level, and the hole barrier the Fermi level less its valence edge. The spacing is between the two facing planes of atoms. The work of separation parts the two without letting either relax.", "free_sheet": {"structure": "puckered", "lattice_A": [3.532, 4.607], "ionisation_energy_eV": 5.555, "electron_affinity_eV": 3.155}, "values": {"electron_barrier_eV": 1.013, "hole_barrier_eV": 1.386, "work_function_of_slab_underside_eV": 4.955, "vacuum_level_change_on_adding_sheet_eV": -0.593, "rigid_work_of_separation_J_per_m2": 1.004, "spacing_between_outer_planes_A": 2.357}, "cells": [{"contact_thickness": "5 planes", "contact_strains": [0.012, 0.0081], "area_A2": 97.64, "weight": 0.5, "values": {"electron_barrier_eV": 1.001, "hole_barrier_eV": 1.398, "work_function_of_slab_underside_eV": 4.944, "vacuum_level_change_on_adding_sheet_eV": -0.594, "rigid_work_of_separation_J_per_m2": 0.997, "spacing_between_outer_planes_A": 2.361}, "largest_force_eV_per_A": 0.017, "structure_from_learned_potential": {"cell_A": [[0.0, 9.213, 0.0], [-10.597, 0.0, 0.0], [0.0, 0.0, 27.728]], "symbols": ["Ge", "Ge", "S", "S", "Ge", "Ge", "S", "S", "Ge", "Ge", "S", "S", "Ge", "Ge", "S", "S", "Ge", "Ge", "S", "S", "Ge", "Ge", "S", "S", "Au", "Au", "Au", "Au", "Cu", "Cu", "Cu", "Cu", "Cu", "Cu", "Cu", "Cu", "Cu", "Cu", "Cu", "Cu", "Au", "Au", "Au", "Au", "Cu", "Cu", "Cu", "Cu", "Cu", "Cu", "Cu", "Cu", "Cu", "Cu", "Cu", "Cu", "Au", "Au", "Au", "Au", "Cu", "Cu", "Cu", "Cu", "Cu", "Cu", "Cu", "Cu", "Cu", "Cu", "Cu", "Cu", "Au", "Au", "Au", "Au", "Cu", "Cu", "Cu", "Cu", "Cu", "Cu", "Cu", "Cu", "Cu", "Cu", "Cu", "Cu", "Au", "Au", "Au", "Au", "Cu", "Cu", "Cu", "Cu", "Cu", "Cu", "Cu", "Cu", "Cu", "Cu", "Cu", "Cu"], "positions_A": [[-14.129, 6.435, 17.931], [-12.358, 8.8, 20.576], [-14.119, 7.212, 20.272], [-12.396, 9.498, 18.214], [-14.178, 11.042, 17.928], [-12.345, 13.376, 20.698], [-14.117, 11.824, 20.263], [-12.37, 14.081, 18.371], [-10.588, 6.378, 17.82], [-8.828, 8.803, 20.574], [-10.589, 7.26, 20.133], [-8.789, 9.502, 18.214], [-10.593, 11.108, 17.828], [-8.838, 13.374, 20.699], [-10.59, 11.818, 20.238], [-8.81, 14.078, 18.372], [-7.052, 6.433, 17.93], [-5.294, 8.766, 20.728], [-7.063, 7.215, 20.27], [-5.293, 9.46, 18.416], [-7.003, 11.042, 17.928], [-5.293, 13.394, 20.612], [-7.06, 11.822, 20.264], [-5.292, 14.061, 18.244], [-2.634, 4.608, 15.592], [0.002, 0.003, 15.577], [-7.961, 4.607, 15.592], [-5.297, -0.006, 15.597], [-1.315, 6.939, 15.62], [-9.348, 2.366, 15.579], [-6.717, 6.974, 15.602], [-3.981, 2.338, 15.616], [0.0, 4.569, 15.552], [-7.977, -0.037, 15.628], [-5.297, 4.554, 15.645], [-2.618, -0.035, 15.63], [-9.284, 6.935, 15.618], [-6.615, 2.337, 15.615], [-3.882, 6.973, 15.603], [-1.25, 2.366, 15.581], [0.0, 6.142, 13.484], [-7.948, 1.536, 13.484], [-5.299, 6.142, 13.484], [-2.649, 1.536, 13.484], [-9.273, 8.446, 13.483], [-6.623, 3.839, 13.483], [-3.974, 8.446, 13.483], [-1.325, 3.839, 13.483], [-7.948, 6.142, 13.483], [-5.299, 1.536, 13.483], [-2.649, 6.142, 13.483], [0.0, 1.536, 13.483], [-6.623, 8.446, 13.483], [-3.974, 3.839, 13.483], [-1.325, 8.446, 13.483], [-9.273, 3.839, 13.483], [-7.948, 7.678, 11.338], [-5.299, 3.071, 11.338], [-2.649, 7.678, 11.338], [0.0, 3.071, 11.338], [-6.623, 0.768, 11.344], [-3.974, 5.374, 11.344], [-1.325, 0.768, 11.344], [-9.273, 5.374, 11.344], [-5.299, 7.678, 11.344], [-2.649, 3.071, 11.344], [0.0, 7.678, 11.344], [-7.948, 3.071, 11.344], [-3.974, 0.768, 11.344], [-1.325, 5.374, 11.344], [-9.273, 0.768, 11.344], [-6.623, 5.374, 11.344], [-5.299, 0.0, 9.226], [-2.649, 4.607, 9.226], [0.0, 0.0, 9.226], [-7.948, 4.607, 9.226], [-3.974, 2.303, 9.183], [-1.325, 6.91, 9.183], [-9.273, 2.303, 9.183], [-6.623, 6.91, 9.183], [-2.649, 0.0, 9.183], [0.0, 4.607, 9.183], [-7.948, 0.0, 9.183], [-5.299, 4.607, 9.183], [-1.325, 2.303, 9.183], [-9.273, 6.91, 9.183], [-6.623, 2.303, 9.183], [-3.974, 6.91, 9.183], [-2.649, 1.536, 7.0], [0.0, 6.142, 7.0], [-7.948, 1.536, 7.0], [-5.299, 6.142, 7.0], [-1.325, 3.839, 7.094], [-9.273, 8.446, 7.094], [-6.623, 3.839, 7.094], [-3.974, 8.446, 7.094], [0.0, 1.536, 7.094], [-7.948, 6.142, 7.094], [-5.299, 1.536, 7.094], [-2.649, 6.142, 7.094], [-9.273, 3.839, 7.094], [-6.623, 8.446, 7.094], [-3.974, 3.839, 7.094], [-1.325, 8.446, 7.094]]}, "structure_after_dft": {"cell_A": [[0.0, 9.213, 0.0], [-10.597, 0.0, 0.0], [0.0, 0.0, 27.728]], "symbols": ["Ge", "Ge", "S", "S", "Ge", "Ge", "S", "S", "Ge", "Ge", "S", "S", "Ge", "Ge", "S", "S", "Ge", "Ge", "S", "S", "Ge", "Ge", "S", "S", "Au", "Au", "Au", "Au", "Cu", "Cu", "Cu", "Cu", "Cu", "Cu", "Cu", "Cu", "Cu", "Cu", "Cu", "Cu", "Au", "Au", "Au", "Au", "Cu", "Cu", "Cu", "Cu", "Cu", "Cu", "Cu", "Cu", "Cu", "Cu", "Cu", "Cu", "Au", "Au", "Au", "Au", "Cu", "Cu", "Cu", "Cu", "Cu", "Cu", "Cu", "Cu", "Cu", "Cu", "Cu", "Cu", "Au", "Au", "Au", "Au", "Cu", "Cu", "Cu", "Cu", "Cu", "Cu", "Cu", "Cu", "Cu", "Cu", "Cu", "Cu", "Au", "Au", "Au", "Au", "Cu", "Cu", "Cu", "Cu", "Cu", "Cu", "Cu", "Cu", "Cu", "Cu", "Cu", "Cu"], "positions_A": [[-14.124, 6.472, 17.958], [-12.358, 8.819, 20.602], [-14.12, 7.224, 20.349], [-12.394, 9.502, 18.228], [-14.176, 11.07, 17.969], [-12.341, 13.402, 20.728], [-14.119, 11.838, 20.326], [-12.37, 14.088, 18.363], [-10.588, 6.413, 17.866], [-8.821, 8.82, 20.6], [-10.589, 7.258, 20.197], [-8.784, 9.502, 18.226], [-10.589, 11.126, 17.867], [-8.837, 13.401, 20.73], [-10.589, 11.839, 20.345], [-8.807, 14.086, 18.365], [-7.054, 6.47, 17.959], [-5.29, 8.779, 20.761], [-7.059, 7.224, 20.349], [-5.291, 9.466, 18.413], [-7.002, 11.071, 17.97], [-5.29, 13.419, 20.605], [-7.059, 11.837, 20.328], [-5.291, 14.061, 18.21], [-2.628, 4.601, 15.576], [-0.001, -0.006, 15.557], [-7.969, 4.601, 15.577], [-5.299, -0.006, 15.589], [-1.315, 6.917, 15.574], [-9.343, 2.338, 15.536], [-6.709, 6.945, 15.563], [-3.981, 2.315, 15.589], [-0.0, 4.555, 15.517], [-7.974, -0.039, 15.585], [-5.298, 4.582, 15.625], [-2.624, -0.039, 15.583], [-9.285, 6.916, 15.576], [-6.614, 2.316, 15.588], [-3.889, 6.945, 15.562], [-1.255, 2.338, 15.536], [0.0, 6.142, 13.457], [-7.948, 1.536, 13.457], [-5.299, 6.142, 13.457], [-2.649, 1.536, 13.457], [-9.273, 8.446, 13.456], [-6.623, 3.839, 13.456], [-3.974, 8.446, 13.456], [-1.325, 3.839, 13.456], [-7.948, 6.142, 13.456], [-5.299, 1.536, 13.456], [-2.649, 6.142, 13.456], [0.0, 1.536, 13.456], [-6.623, 8.446, 13.456], [-3.974, 3.839, 13.456], [-1.325, 8.446, 13.456], [-9.273, 3.839, 13.456], [-7.948, 7.678, 11.326], [-5.299, 3.071, 11.326], [-2.649, 7.678, 11.326], [0.0, 3.071, 11.326], [-6.623, 0.768, 11.337], [-3.974, 5.374, 11.337], [-1.325, 0.768, 11.337], [-9.273, 5.374, 11.337], [-5.299, 7.678, 11.337], [-2.649, 3.071, 11.337], [0.0, 7.678, 11.337], [-7.948, 3.071, 11.337], [-3.974, 0.768, 11.337], [-1.325, 5.374, 11.337], [-9.273, 0.768, 11.337], [-6.623, 5.374, 11.337], [-5.299, 0.0, 9.233], [-2.649, 4.607, 9.233], [0.0, 0.0, 9.233], [-7.948, 4.607, 9.233], [-3.974, 2.303, 9.194], [-1.325, 6.91, 9.194], [-9.273, 2.303, 9.194], [-6.623, 6.91, 9.194], [-2.649, 0.0, 9.194], [0.0, 4.607, 9.194], [-7.948, 0.0, 9.194], [-5.299, 4.607, 9.194], [-1.325, 2.303, 9.194], [-9.273, 6.91, 9.194], [-6.623, 2.303, 9.194], [-3.974, 6.91, 9.194], [-2.649, 1.536, 7.029], [0.0, 6.142, 7.029], [-7.948, 1.536, 7.029], [-5.299, 6.142, 7.029], [-1.325, 3.839, 7.114], [-9.273, 8.446, 7.114], [-6.623, 3.839, 7.114], [-3.974, 8.446, 7.114], [0.0, 1.536, 7.114], [-7.948, 6.142, 7.114], [-5.299, 1.536, 7.114], [-2.649, 6.142, 7.114], [-9.273, 3.839, 7.114], [-6.623, 8.446, 7.114], [-3.974, 3.839, 7.114], [-1.325, 8.446, 7.114]]}}, {"contact_thickness": "6 planes", "contact_strains": [0.012, 0.0081], "area_A2": 97.64, "weight": 0.5, "values": {"electron_barrier_eV": 1.025, "hole_barrier_eV": 1.374, "work_function_of_slab_underside_eV": 4.966, "vacuum_level_change_on_adding_sheet_eV": -0.591, "rigid_work_of_separation_J_per_m2": 1.011, "spacing_between_outer_planes_A": 2.354}, "largest_force_eV_per_A": 0.018, "structure_from_learned_potential": {"cell_A": [[0.0, 9.213, 0.0], [-10.597, 0.0, 0.0], [0.0, 0.0, 29.879]], "symbols": ["Ge", "Ge", "S", "S", "Ge", "Ge", "S", "S", "Ge", "Ge", "S", "S", "Ge", "Ge", "S", "S", "Ge", "Ge", "S", "S", "Ge", "Ge", "S", "S", "Au", "Au", "Au", "Au", "Cu", "Cu", "Cu", "Cu", "Cu", "Cu", "Cu", "Cu", "Cu", "Cu", "Cu", "Cu", "Au", "Au", "Au", "Au", "Cu", "Cu", "Cu", "Cu", "Cu", "Cu", "Cu", "Cu", "Cu", "Cu", "Cu", "Cu", "Au", "Au", "Au", "Au", "Cu", "Cu", "Cu", "Cu", "Cu", "Cu", "Cu", "Cu", "Cu", "Cu", "Cu", "Cu", "Au", "Au", "Au", "Au", "Cu", "Cu", "Cu", "Cu", "Cu", "Cu", "Cu", "Cu", "Cu", "Cu", "Cu", "Cu", "Au", "Au", "Au", "Au", "Cu", "Cu", "Cu", "Cu", "Cu", "Cu", "Cu", "Cu", "Cu", "Cu", "Cu", "Cu", "Au", "Au", "Au", "Au", "Cu", "Cu", "Cu", "Cu", "Cu", "Cu", "Cu", "Cu", "Cu", "Cu", "Cu", "Cu"], "positions_A": [[-11.529, 6.434, 20.079], [-9.692, 8.768, 22.848], [-11.466, 7.217, 22.413], [-9.718, 9.476, 20.522], [-11.478, 11.043, 20.084], [-9.71, 13.405, 22.728], [-11.469, 11.816, 22.424], [-9.748, 14.104, 20.366], [-7.945, 6.5, 19.978], [-6.187, 8.765, 22.85], [-7.939, 7.208, 22.388], [-6.158, 9.472, 20.524], [-7.935, 10.986, 19.971], [-6.177, 13.41, 22.726], [-7.939, 11.868, 22.284], [-6.139, 14.11, 20.367], [-4.353, 6.436, 20.08], [-2.641, 8.786, 22.766], [-4.409, 7.214, 22.416], [-2.64, 9.455, 20.398], [-4.398, 11.04, 20.082], [-2.644, 13.371, 22.879], [-4.413, 11.821, 22.422], [-2.643, 14.067, 20.567], [-2.648, 4.6, 17.751], [0.016, 0.002, 17.746], [-7.946, 4.61, 17.731], [-5.312, -0.001, 17.746], [-1.33, 6.944, 17.767], [-9.263, 2.333, 17.77], [-6.698, 6.972, 17.73], [-4.068, 2.366, 17.753], [0.031, 4.574, 17.779], [-7.948, -0.037, 17.701], [-5.327, 4.569, 17.776], [-2.648, -0.054, 17.793], [-9.199, 6.973, 17.732], [-6.637, 2.326, 17.77], [-3.966, 6.942, 17.765], [-1.232, 2.366, 17.755], [0.0, 6.142, 15.631], [-7.948, 1.536, 15.631], [-5.299, 6.142, 15.631], [-2.649, 1.536, 15.631], [-9.273, 8.446, 15.636], [-6.623, 3.839, 15.636], [-3.974, 8.446, 15.636], [-1.325, 3.839, 15.636], [-7.948, 6.142, 15.636], [-5.299, 1.536, 15.636], [-2.649, 6.142, 15.636], [0.0, 1.536, 15.636], [-6.623, 8.446, 15.636], [-3.974, 3.839, 15.636], [-1.325, 8.446, 15.636], [-9.273, 3.839, 15.636], [-7.948, 7.678, 13.49], [-5.299, 3.071, 13.49], [-2.649, 7.678, 13.49], [0.0, 3.071, 13.49], [-6.623, 0.768, 13.49], [-3.974, 5.374, 13.49], [-1.325, 0.768, 13.49], [-9.273, 5.374, 13.49], [-5.299, 7.678, 13.49], [-2.649, 3.071, 13.49], [0.0, 7.678, 13.49], [-7.948, 3.071, 13.49], [-3.974, 0.768, 13.49], [-1.325, 5.374, 13.49], [-9.273, 0.768, 13.49], [-6.623, 5.374, 13.49], [-5.299, 0.0, 11.338], [-2.649, 4.607, 11.338], [0.0, 0.0, 11.338], [-7.948, 4.607, 11.338], [-3.974, 2.303, 11.342], [-1.325, 6.91, 11.342], [-9.273, 2.303, 11.342], [-6.623, 6.91, 11.342], [-2.649, 0.0, 11.342], [0.0, 4.607, 11.342], [-7.948, 0.0, 11.342], [-5.299, 4.607, 11.342], [-1.325, 2.303, 11.342], [-9.273, 6.91, 11.342], [-6.623, 2.303, 11.342], [-3.974, 6.91, 11.342], [-2.649, 1.536, 9.224], [0.0, 6.142, 9.224], [-7.948, 1.536, 9.224], [-5.299, 6.142, 9.224], [-1.325, 3.839, 9.182], [-9.273, 8.446, 9.182], [-6.623, 3.839, 9.182], [-3.974, 8.446, 9.182], [0.0, 1.536, 9.182], [-7.948, 6.142, 9.182], [-5.299, 1.536, 9.182], [-2.649, 6.142, 9.182], [-9.273, 3.839, 9.182], [-6.623, 8.446, 9.182], [-3.974, 3.839, 9.182], [-1.325, 8.446, 9.182], [0.0, 3.071, 7.0], [-7.948, 7.678, 7.0], [-5.299, 3.071, 7.0], [-2.649, 7.678, 7.0], [-9.273, 5.374, 7.094], [-6.623, 0.768, 7.094], [-3.974, 5.374, 7.094], [-1.325, 0.768, 7.094], [-7.948, 3.071, 7.094], [-5.299, 7.678, 7.094], [-2.649, 3.071, 7.094], [-10.598, 7.678, 7.094], [-6.623, 5.374, 7.094], [-3.974, 0.768, 7.094], [-1.325, 5.374, 7.094], [-9.273, 0.768, 7.094]]}, "structure_after_dft": {"cell_A": [[0.0, 9.213, 0.0], [-10.597, 0.0, 0.0], [0.0, 0.0, 29.879]], "symbols": ["Ge", "Ge", "S", "S", "Ge", "Ge", "S", "S", "Ge", "Ge", "S", "S", "Ge", "Ge", "S", "S", "Ge", "Ge", "S", "S", "Ge", "Ge", "S", "S", "Au", "Au", "Au", "Au", "Cu", "Cu", "Cu", "Cu", "Cu", "Cu", "Cu", "Cu", "Cu", "Cu", "Cu", "Cu", "Au", "Au", "Au", "Au", "Cu", "Cu", "Cu", "Cu", "Cu", "Cu", "Cu", "Cu", "Cu", "Cu", "Cu", "Cu", "Au", "Au", "Au", "Au", "Cu", "Cu", "Cu", "Cu", "Cu", "Cu", "Cu", "Cu", "Cu", "Cu", "Cu", "Cu", "Au", "Au", "Au", "Au", "Cu", "Cu", "Cu", "Cu", "Cu", "Cu", "Cu", "Cu", "Cu", "Cu", "Cu", "Cu", "Au", "Au", "Au", "Au", "Cu", "Cu", "Cu", "Cu", "Cu", "Cu", "Cu", "Cu", "Cu", "Cu", "Cu", "Cu", "Au", "Au", "Au", "Au", "Cu", "Cu", "Cu", "Cu", "Cu", "Cu", "Cu", "Cu", "Cu", "Cu", "Cu", "Cu"], "positions_A": [[-11.531, 6.464, 20.105], [-9.691, 8.792, 22.872], [-11.469, 7.227, 22.465], [-9.719, 9.475, 20.506], [-11.475, 11.066, 20.087], [-9.708, 13.422, 22.727], [-11.469, 11.828, 22.48], [-9.747, 14.111, 20.355], [-7.939, 6.519, 20.004], [-6.186, 8.79, 22.874], [-7.939, 7.23, 22.49], [-6.157, 9.473, 20.508], [-7.937, 11.007, 19.99], [-6.169, 13.423, 22.724], [-7.939, 11.862, 22.314], [-6.13, 14.112, 20.352], [-4.347, 6.466, 20.106], [-2.64, 8.809, 22.738], [-4.409, 7.226, 22.468], [-2.64, 9.442, 20.341], [-4.403, 11.065, 20.088], [-2.64, 13.382, 22.9], [-4.409, 11.828, 22.48], [-2.641, 14.074, 20.556], [-2.649, 4.6, 17.73], [0.02, -0.009, 17.718], [-7.949, 4.598, 17.699], [-5.319, -0.009, 17.718], [-1.331, 6.919, 17.726], [-9.261, 2.306, 17.715], [-6.695, 6.945, 17.67], [-4.06, 2.337, 17.699], [0.026, 4.567, 17.724], [-7.948, -0.052, 17.654], [-5.326, 4.567, 17.727], [-2.649, -0.026, 17.762], [-9.202, 6.945, 17.67], [-6.637, 2.305, 17.717], [-3.966, 6.919, 17.726], [-1.239, 2.338, 17.699], [0.0, 6.142, 15.597], [-7.948, 1.536, 15.597], [-5.299, 6.142, 15.597], [-2.649, 1.536, 15.597], [-9.273, 8.446, 15.599], [-6.623, 3.839, 15.599], [-3.974, 8.446, 15.599], [-1.325, 3.839, 15.599], [-7.948, 6.142, 15.599], [-5.299, 1.536, 15.599], [-2.649, 6.142, 15.599], [0.0, 1.536, 15.599], [-6.623, 8.446, 15.599], [-3.974, 3.839, 15.599], [-1.325, 8.446, 15.599], [-9.273, 3.839, 15.599], [-7.948, 7.678, 13.474], [-5.299, 3.071, 13.474], [-2.649, 7.678, 13.474], [0.0, 3.071, 13.474], [-6.623, 0.768, 13.474], [-3.974, 5.374, 13.474], [-1.325, 0.768, 13.474], [-9.273, 5.374, 13.474], [-5.299, 7.678, 13.474], [-2.649, 3.071, 13.474], [0.0, 7.678, 13.474], [-7.948, 3.071, 13.474], [-3.974, 0.768, 13.474], [-1.325, 5.374, 13.474], [-9.273, 0.768, 13.474], [-6.623, 5.374, 13.474], [-5.299, 0.0, 11.344], [-2.649, 4.607, 11.344], [0.0, 0.0, 11.344], [-7.948, 4.607, 11.344], [-3.974, 2.303, 11.354], [-1.325, 6.91, 11.354], [-9.273, 2.303, 11.354], [-6.623, 6.91, 11.354], [-2.649, 0.0, 11.354], [0.0, 4.607, 11.354], [-7.948, 0.0, 11.354], [-5.299, 4.607, 11.354], [-1.325, 2.303, 11.354], [-9.273, 6.91, 11.354], [-6.623, 2.303, 11.354], [-3.974, 6.91, 11.354], [-2.649, 1.536, 9.251], [0.0, 6.142, 9.251], [-7.948, 1.536, 9.251], [-5.299, 6.142, 9.251], [-1.325, 3.839, 9.212], [-9.273, 8.446, 9.212], [-6.623, 3.839, 9.212], [-3.974, 8.446, 9.212], [0.0, 1.536, 9.212], [-7.948, 6.142, 9.212], [-5.299, 1.536, 9.212], [-2.649, 6.142, 9.212], [-9.273, 3.839, 9.212], [-6.623, 8.446, 9.212], [-3.974, 3.839, 9.212], [-1.325, 8.446, 9.212], [0.0, 3.071, 7.05], [-7.948, 7.678, 7.05], [-5.299, 3.071, 7.05], [-2.649, 7.678, 7.05], [-9.273, 5.374, 7.137], [-6.623, 0.768, 7.137], [-3.974, 5.374, 7.137], [-1.325, 0.768, 7.137], [-7.948, 3.071, 7.137], [-5.299, 7.678, 7.137], [-2.649, 3.071, 7.137], [-10.598, 7.678, 7.137], [-6.623, 5.374, 7.137], [-3.974, 0.768, 7.137], [-1.325, 5.374, 7.137], [-9.273, 0.768, 7.137]]}}], "notes_on_the_results": {"notes": ["the sheet is chemically bound, by over 1 J/m², so mixed states may lie in its gap, and the barriers only say where the free sheet's edges would lie"]}, "run_times": ["starting structure from the learned potential PET-MAD, 2 runs (104 to 120 atoms): 56 to 71 s each on 16 vCPUs (AMD EPYC).", "r²SCAN+rVV10 relaxation in our DFT code, 2 runs (104 to 120 atoms): 474 to 711 s each on 60 vCPUs (Intel Xeon).", "r²SCAN+rVV10 single point in our DFT code, 2 runs (104 to 120 atoms): 211 to 253 s each on 60 vCPUs (AMD EPYC, Intel Xeon).", "r²SCAN+rVV10 single points on the whole and its two parts in our DFT code, 2 runs (104 to 120 atoms): 237 to 310 s each on 60 vCPUs (AMD EPYC)."]}